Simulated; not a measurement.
{"series": "Core levels of the products of the adsorption of SiH4 on the metals, nitrides and oxides that meet in selective deposition", "what_changes": "the surface", "about": "These values are gathered from the members' own records, and the series may have further members that aren't given here. A pair of members is compared in the methods that have both. The methods disagree on it if two put it in opposite orders, each by more than any stated margin, and it's otherwise too close to tell if one is within that margin. Signs are counted likewise. A percentage is null where the mean size is within the margin. Agreement between methods doesn't show that they're right.", "quantities": [{"quantity": "Si 2p3/2 binding energy from the Fermi level, in eV", "methods_and_checks": ["Plane-wave PAW DFT in VASP 6.6.1, as the difference of total energies with and without a core hole, corrected on a surface for the hole's periodic images. Each functional takes the same structure, which r²SCAN+rVV10 in our DFT code relaxed, mostly from a learned potential's proposal. Each element's binding energies are tied to one measured line, so the functionals' agreement on their size shows little, and it's their changes between members that test them. The runs have a frozen core, and on our test molecules r²SCAN's 2p shifts of Al, Si, P and S were on average 6 to 7% larger than all-electron PySCF's, by up to 0.6 eV, and some metals' were off by as large a share or more. A small shift whose initial- and final-state parts nearly cancel can be off by a larger one. A member with unlike atoms of an element gives the sort that its note names. Unless the quantity names an element, that atom can be of another element from one member to the next, as the one that binds comes first. Outside metals each face has its own zero, its vacuum level, so a change of binding energy between faces includes that of their potentials, and spectra wouldn't show it as it stands. Members can differ in their site and coverage, and their own records have the known errors."], "members": [{"member": "bare Co(0001)", "note": "2p3/2 of Si in SiH3, bonded to 3 H, and to 3 Co of the surface; its sort is unchecked against measurements", "r²SCAN": 99.66, "RPBE": 99.73, "PBEsol": 99.76}, {"member": "bare Ru(0001)", "note": "2p3/2 of Si in SiH, bonded to H, and to 3 Ru of the surface; its sort is unchecked against measurements", "r²SCAN": 99.18, "RPBE": 99.24, "PBEsol": 99.32}, {"member": "Ru(0001), with a quarter layer of O in hcp hollows (2×2)", "note": "2p3/2 of Si in SiH2, bonded to 2 H, and to 3 Ru of the surface; its sort is unchecked against measurements", "r²SCAN": 99.46, "RPBE": 99.52, "PBEsol": 99.58}, {"member": "bare Mo(110)", "note": "2p3/2 of Si in SiH, bonded to H, and to 4 Mo of the surface; its sort is unchecked against measurements", "r²SCAN": 98.9, "RPBE": 98.99, "PBEsol": 99.1}, {"member": "Mo(110), with half a layer of O in threefold hollows (2×1)", "note": "2p3/2 of Si in SiH3, bonded to 3 H, and to O of the surface; its sort is unchecked against measurements", "r²SCAN": 101.36, "RPBE": 101.35, "PBEsol": 101.22}, {"member": "bare W(110)", "note": "2p3/2 of Si in SiH3, bonded to 3 H, and to 3 W of the surface; its sort is unchecked against measurements", "r²SCAN": 99.73, "RPBE": 99.78, "PBEsol": 99.83}], "agreement": {"margin": 0.1, "all methods": {"on_each_member's_sign": {"agree": 6, "disagree": 0}, "on_each_pair's_order": {"agree": 14, "disagree": 0, "too_close_to_tell": 1}}, "RPBE against r²SCAN": {"on_each_member's_sign": {"agree": 6, "disagree": 0}, "on_each_pair's_order": {"agree": 14, "disagree": 0, "too_close_to_tell": 1}, "mean_difference": 0.0533, "mean_absolute_difference_as_percent_of_the_mean_size": 0.1, "mean_absolute_difference_in_changes_between_members_as_percent_of_their_mean_size": 4.0}, "PBEsol against r²SCAN": {"on_each_member's_sign": {"agree": 6, "disagree": 0}, "on_each_pair's_order": {"agree": 14, "disagree": 0, "too_close_to_tell": 1}, "mean_difference": 0.0867, "mean_absolute_difference_as_percent_of_the_mean_size": 0.1, "mean_absolute_difference_in_changes_between_members_as_percent_of_their_mean_size": 13.0}}}, {"quantity": "shift from free SiH4's Si bonded to 4 H, in eV", "methods_and_checks": ["Plane-wave PAW DFT in VASP 6.6.1, as the difference of total energies with and without a core hole, corrected on a surface for the hole's periodic images. Each functional takes the same structure, which r²SCAN+rVV10 in our DFT code relaxed, mostly from a learned potential's proposal. Each element's binding energies are tied to one measured line, so the functionals' agreement on their size shows little, and it's their changes between members that test them. The runs have a frozen core, and on our test molecules r²SCAN's 2p shifts of Al, Si, P and S were on average 6 to 7% larger than all-electron PySCF's, by up to 0.6 eV, and some metals' were off by as large a share or more. A small shift whose initial- and final-state parts nearly cancel can be off by a larger one. A member with unlike atoms of an element gives the sort that its note names. Unless the quantity names an element, that atom can be of another element from one member to the next, as the one that binds comes first. Outside metals each face has its own zero, its vacuum level, so a change of binding energy between faces includes that of their potentials, and spectra wouldn't show it as it stands. Members can differ in their site and coverage, and their own records have the known errors."], "members": [{"member": "bare Co(0001)", "note": "2p3/2 of Si in SiH3, bonded to 3 H, and to 3 Co of the surface; counted from free SiH4's Si bonded to 4 H; its sort is unchecked against measurements", "r²SCAN": -2.43, "RPBE": -2.59, "PBEsol": -2.24}, {"member": "bare Ru(0001)", "note": "2p3/2 of Si in SiH, bonded to H, and to 3 Ru of the surface; counted from free SiH4's Si bonded to 4 H; its sort is unchecked against measurements", "r²SCAN": -2.88, "RPBE": -2.99, "PBEsol": -2.61}, {"member": "Ru(0001), with a quarter layer of O in hcp hollows (2×2)", "note": "2p3/2 of Si in SiH2, bonded to 2 H, and to 3 Ru of the surface; counted from free SiH4's Si bonded to 4 H; its sort is unchecked against measurements", "r²SCAN": -2.43, "RPBE": -2.56, "PBEsol": -2.22}, {"member": "bare Mo(110)", "note": "2p3/2 of Si in SiH, bonded to H, and to 4 Mo of the surface; counted from free SiH4's Si bonded to 4 H; its sort is unchecked against measurements", "r²SCAN": -3.56, "RPBE": -3.66, "PBEsol": -3.25}, {"member": "Mo(110), with half a layer of O in threefold hollows (2×1)", "note": "2p3/2 of Si in SiH3, bonded to 3 H, and to O of the surface; counted from free SiH4's Si bonded to 4 H; its sort is unchecked against measurements", "r²SCAN": -0.65, "RPBE": -0.85, "PBEsol": -0.73}, {"member": "bare W(110)", "note": "2p3/2 of Si in SiH3, bonded to 3 H, and to 3 W of the surface; counted from free SiH4's Si bonded to 4 H; its sort is unchecked against measurements", "r²SCAN": -2.46, "RPBE": -2.64, "PBEsol": -2.35}], "agreement": {"margin": 0.1, "all methods": {"on_each_member's_sign": {"agree": 6, "disagree": 0}, "on_each_pair's_order": {"agree": 12, "disagree": 0, "too_close_to_tell": 3}}, "RPBE against r²SCAN": {"on_each_member's_sign": {"agree": 6, "disagree": 0}, "on_each_pair's_order": {"agree": 12, "disagree": 0, "too_close_to_tell": 3}, "mean_difference": -0.147, "mean_absolute_difference_as_percent_of_the_mean_size": 6.1, "mean_absolute_difference_in_changes_between_members_as_percent_of_their_mean_size": 4.6}, "PBEsol against r²SCAN": {"on_each_member's_sign": {"agree": 6, "disagree": 0}, "on_each_pair's_order": {"agree": 12, "disagree": 0, "too_close_to_tell": 3}, "mean_difference": 0.168, "mean_absolute_difference_as_percent_of_the_mean_size": 8.1, "mean_absolute_difference_in_changes_between_members_as_percent_of_their_mean_size": 15.4}}}, {"quantity": "shift from the substrate's own line, of a surface atom that the species has changed, in eV", "methods_and_checks": ["Plane-wave PAW DFT in VASP 6.6.1, as the difference of total energies with and without a core hole, corrected on a surface for the hole's periodic images. Each functional takes the same structure, which r²SCAN+rVV10 in our DFT code relaxed, mostly from a learned potential's proposal. Each element's binding energies are tied to one measured line, so the functionals' agreement on their size shows little, and it's their changes between members that test them. The runs have a frozen core, and on our test molecules r²SCAN's 2p shifts of Al, Si, P and S were on average 6 to 7% larger than all-electron PySCF's, by up to 0.6 eV, and some metals' were off by as large a share or more. A small shift whose initial- and final-state parts nearly cancel can be off by a larger one. A member with unlike atoms of an element gives the sort that its note names. Unless the quantity names an element, that atom can be of another element from one member to the next, as the one that binds comes first. Outside metals each face has its own zero, its vacuum level, so a change of binding energy between faces includes that of their potentials, and spectra wouldn't show it as it stands. Members can differ in their site and coverage, and their own records have the known errors."], "members": [{"member": "bare Co(0001)", "note": "2p3/2 of surface Co bonded to H and 9 Co, and to Si of the species; its own record has a doubt; its sort is unchecked against measurements", "r²SCAN": 0.04, "RPBE": 0.02, "PBEsol": 0.0}, {"member": "bare Ru(0001)", "note": "3d5/2 of surface Ru bonded to H and 9 Ru, and to Si of the species; its sort is unchecked against measurements", "r²SCAN": -0.36, "RPBE": -0.35, "PBEsol": -0.36}, {"member": "Ru(0001), with a quarter layer of O in hcp hollows (2×2)", "note": "3d5/2 of surface Ru bonded to H, O and 9 Ru, and to Si of the species; its sort is unchecked against measurements", "r²SCAN": 0.01, "RPBE": 0.0, "PBEsol": -0.02}, {"member": "bare Mo(110)", "note": "3d5/2 of surface Mo bonded to H and 10 Mo, and to Si of the species; its sort is unchecked against measurements", "r²SCAN": -0.2, "RPBE": -0.21, "PBEsol": -0.23}, {"member": "Mo(110), with half a layer of O in threefold hollows (2×1)", "note": "3d5/2 of surface Mo bonded to H, 2 O and 10 Mo; its sort is unchecked against measurements", "r²SCAN": 0.28, "RPBE": 0.24, "PBEsol": 0.23}, {"member": "bare W(110)", "note": "4f7/2 of surface W bonded to H and 10 W, and to Si of the species; its sort is unchecked against measurements", "r²SCAN": -0.28, "RPBE": -0.26, "PBEsol": -0.27}], "agreement": {"margin": 0.1, "all methods": {"on_each_member's_sign": {"agree": 4, "disagree": 0, "too_close_to_tell": 2}, "on_each_pair's_order": {"agree": 12, "disagree": 0, "too_close_to_tell": 3}}, "RPBE against r²SCAN": {"on_each_member's_sign": {"agree": 4, "disagree": 0, "too_close_to_tell": 2}, "on_each_pair's_order": {"agree": 12, "disagree": 0, "too_close_to_tell": 3}, "mean_difference": -0.00833, "mean_absolute_difference_as_percent_of_the_mean_size": 9.4, "mean_absolute_difference_in_changes_between_members_as_percent_of_their_mean_size": 8.9}, "PBEsol against r²SCAN": {"on_each_member's_sign": {"agree": 4, "disagree": 0, "too_close_to_tell": 2}, "on_each_pair's_order": {"agree": 12, "disagree": 0, "too_close_to_tell": 3}, "mean_difference": -0.0233, "mean_absolute_difference_as_percent_of_the_mean_size": 13.7, "mean_absolute_difference_in_changes_between_members_as_percent_of_their_mean_size": 9.6}}}]}